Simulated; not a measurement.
{"formula": "Hf2ZrV9", "space_group": "R-3m", "property": "magnetic ground state among collinear orders", "method": {"name": "r²SCAN", "program": "dft", "known_error": "On metals of V to Ni other than oxides and halides in our tests, it told rightly whether a magnet has a net moment or is an antiferromagnet in 82 of 96, made strong magnets' net moments 14% too large on average, and gave moments to 13 of 22 that have no magnetic order. Its competing phases and elements may have used any of our builds. Put on one zero, their energies agreed within 0.13 meV per atom in nine of ten, but about one magnetic run in fifty ended in another state."}, "notes": ["The moments are spins alone, and a site's is that within a sphere whose radius is about 0.4 of its atom's shortest bond.", "A label such as V1 counts that element's sites, in the structure's order.", "The values with spin–orbit coupling rest on a further run, with no atom moved and the spins started along c. All the others leave it out.", "Moments that are too large can reverse the polarisation's sign, as they do in iron.", "In our tests r²SCAN made most magnetic metals' net moments too large, a few by over half. A weak moment can be several times too large, and even a large one may not be real."], "caution": "Some of these results are doubtful; see the notes after them.", "structure": {"cell": {"a": 5.336, "c": 23.601}, "sites": [["Hf", "6c", 0, 0, 0.145], ["Zr", "3a", 0, 0, 0], ["V", "3b", 0, 0, 0.5], ["V", "6c", 0, 0, 0.3331], ["V", "18h", 0.165, 0.835, 0.2516]], "relaxed_in": "r²SCAN", "starting_structure": "a calculated one from the Alexandria database"}, "values": {"magnetic_order": "ferrimagnetic", "kind_of_order_is_decided_in_this_method": false, "net_moment_μB_per_formula_unit": 0.28, "magnetisation_T": 0.017, "site_moments_μB": {"Zr": 0.09, "V1": 0.97, "V2": 0.04, "V3": [0.91, -0.69]}, "spin_polarisation_at_fermi_level_percent": -16, "with_spin_orbit": {"sizes_of_spin_moments_μB": {"V": {"from": 0.04, "to": 0.98}}, "net_spin_moment_μB_per_formula_unit": 0.21}, "without_it_on_the_same_k_points": {"sizes_of_spin_moments_μB": {"V": {"from": 0.04, "to": 0.98}}, "net_spin_moment_μB_per_formula_unit": 0.22}, "list_of_orders": [{"order": "the ground state's order (spins opposed in 2/3 of the V1–V3 pairs at 2.52 Å)", "energy_meV_per_magnetic_atom": -2.5}, {"order": "spins opposed in 1/3 of the V2–V3 pairs at 2.44 Å, 2/3 of the V1–V3 pairs at 2.52 Å and all of the V1–V2 pairs at 3.90 Å (0.2 to 0.6 μB on V)", "energy_meV_per_magnetic_atom": -1.1}, {"order": "spins opposed in half of the V2–V3 pairs at 2.44 Å, half of the V1–V3 pairs at 2.52 Å and all of the V1–V2 pairs at 3.90 Å (0.2 to 0.6 μB on V)", "energy_meV_per_magnetic_atom": -0.8}, {"order": "spins opposed in all of the V1–V2 pairs at 3.90 Å (0.4 μB on only 1/3 of the V)", "energy_meV_per_magnetic_atom": 0}, {"order": "spins opposed in all of the V2–V3 pairs at 2.44 Å, all of the V1–V3 pairs at 2.52 Å and none of the V1–V2 pairs at 3.90 Å (0.2 to 0.8 μB on only 5/9 of the V)", "energy_meV_per_magnetic_atom": 3.7}]}, "ground_state": {"method": "r²SCAN", "program": "dft", "energy_above_hull_meV_per_atom": 83}, "notes_on_the_results": {"notes": ["By their coarse meshes of k-points, the list's energies can be several meV off.", "The polarisation is averaged over about 0.1 eV, and is negative since it favours the minority spin.", "The magnetic order is undecided, since the lowest states are too close to rank with confidence. One of them has a net moment of 2.1 μB per formula unit, and the values are for another. Spins are opposed in 2/3 of the V1–V3 pairs at 2.54 Å and in 2/3 of the V3–V3 pairs at 2.64 Å.", "This is the lowest state found from 52 collinear starts. The list's distances and energies, per magnetic atom, are from rougher runs with fewer k-points, on the structure relaxed from parallel spins. With the two compared states relaxed and with the full k-points, this state lies 5.6 meV per magnetic atom below the state that parallel spins led to. Some spins of a parallel start turned over by themselves, so there is no relaxed parallel state to compare with. The list leaves out further states, from +0.7 up. The atoms that count as magnetic here are 7/9 of the V.", "In its magnetic order, a distortion strains the crystal by up to 0.8% and shifts atoms by up to 0.02 Å, which is averaged out in the structure that is given."]}}